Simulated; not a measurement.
{"formula": "KFeRhSe3", "space_group": "P-1", "property": "band gap", "method": {"name": "HSE06, without phonons or spin–orbit coupling", "program": "dft", "known_error": "In our tests on 44 magnetic insulators of 3d metals, HSE06 missed the measured gap, mostly an edge of absorption, by 0.7 eV on average, and was usually too wide."}, "notes": ["Whether the gap is direct is judged in the zone of the magnetic cell, which is twice as large as the crystal's primitive cell and folds its bands.", "HSE06 can open a false gap in a magnetic chalcogenide, pnictide or intermetallic compound of V, Cr, Fe, Co or Ni that is really a metal, or make a real gap far too wide: in one of our tests three times the measured one.", "The remaining notes are on the crystal's structure and ground state.", "A non-collinear magnetic order, of which none was calculated, may be lower.", "r²SCAN's large moments can open a gap in a chalcogenide or pnictide of Fe, Co or Ni that is really a metal, as FeSe is, though a real gap may also be over twice as wide.", "r²SCAN can choose the wrong magnetic order, or give one to a crystal that really has none."], "caution": "The crystal's structure or ground state is in some doubt; see the notes after the results.", "values": {"band_gap_eV": 1.3, "gap_type": "indirect", "least_direct_gap_eV": 1.61}, "structure": {"cell": {"a": 3.821, "b": 8.394, "c": 9.502, "alpha": 112.98, "beta": 91.46, "gamma": 90.77}, "sites": [["K", "2i", 0.245, 0.2767, 0.2545], ["Fe", "2i", 0.2835, 0.4135, 0.9029], ["Rh", "2i", 0.2348, 0.8289, 0.3473], ["Se", "2i", 0.2207, 0.7354, 0.0507], ["Se", "2i", 0.2567, 0.9686, 0.6299], ["Se", "2i", 0.2669, 0.3702, 0.6389]], "relaxed_in": "r²SCAN", "starting_structure": "a calculated one from the Alexandria database"}, "ground_state": {"method": "r²SCAN", "program": "dft", "energy_above_hull_meV_per_atom": 17, "band_gap_eV": 0.41, "magnetic_order": "antiferromagnetic"}, "notes_on_the_results": {"notes": ["The remaining notes are on the crystal's structure and ground state.", "The crystal's relaxation began in space group P2_1/m with 12 atoms in the primitive cell, and didn't keep that symmetry.", "Against the structure on which the magnetic orders were first compared, the lowest one's relaxation strains the crystal by up to 2.0% and shifts atoms by up to 0.14 Å."]}, "run_times": {"this_property": ["HSE06 single point with band energies (24 atoms, 18 k-points, bands at 8 k-points, spin-polarised): 1.8 min on 32 vCPUs (Intel Xeon)."]}}